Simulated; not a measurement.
{"material": "amorphous SiO₂/largely crystalline HfO₂ with an oxide layer of Pa, at 3.6×10¹⁴ cations/cm²", "family": "thinner and thicker dipole layers between amorphous silica and largely crystalline hafnia", "design": {"dopant": "Pa", "codopant": null, "share": 50, "cations": 4}, "added_cations_1e14_per_cm2": {"Pa": 3.63}, "method": "Learned potentials made this structure. NEP89 quenched the two films, and PET-MAD relaxed them, and then, with every mass set to 25 u, melted the middle of the stack at 5000 K, held it at 3200 K for 4.5 ps, cooled it to 1400 K in 9 ps and then to 100 K, and relaxed it. r²SCAN at 500 eV (PAW, Γ point, dipole correction) then relaxed it for up to 12 steps, towards 0.12 eV/Å. Atoms tagged 0 stayed where the potentials put them, and those tagged 2 moved as one body. The undoped stacks' and crystalline oxides' values were calculated beforehand in the DFT code, with the same PAW files. A threshold shift is the vacuum step of a blank, which is the same stack with a layer of HfO₂, less this stack's. The blank's layer has as many cations as this one. What HSE06 adds to the blank is taken from a blank with eight. No cell was tested for whether bonds still join the silica to the hafnia.", "check_against_measurements": "At this dose the method failed its check. With La, Al and Y, mean shifts from the blank were 0.165 V off, where predicting no shift gives 0.166, though the three came out in the measured order. From the stack with no layer, which wasn't the check's zero, they were 0.05 V off. The measured values were interpolated or scaled from other doses, and the other elements and quantities are unchecked at this one. No measured shift was compared for Pa.", "limits": "There is no silicon channel, gate metal or fixed charge, and the layer was put at the interface by hand. The potentials have no explicit long-range electrostatics. PET-MAD's energies favour large dipoles more than r²SCAN's do, so it probably exaggerates differences between layers. The slab's free faces can set its gap. The melt's height is fixed by an assumed volume for each oxide, which the added thickness mostly repeats.", "note": "This is one small glass. Its step scatters from glass to glass by 0.6 to 1.2 V, depending on the layer, so only the mean of many is a prediction. A state's shares are as the DFT code divides it among the atoms, and another division would give other shares.", "zero_of_the_shifts": "The blank only adds HfO₂ to HfO₂, which should shift nothing, yet its vacuum step lies 0.21 ± 0.05 V from that of the stack with no layer, for an unknown cause. So the zero of these shifts is unsure by about that much, and those from the blank were mostly more negative than the measured ones.", "threshold_shift_of_all_cells_V": {"mean": -0.233, "standard_error": 0.067, "cells": 126, "mean_from_the_stack_with_no_layer": -0.027}, "r2SCAN": {"vacuum_step_hafnia_less_silica_eV": -1.287, "slab_gap_eV": 2.87, "highest_filled_state_shares": {"O": 0.95, "Si": 0.0, "Hf": 0.05, "Pa": 0.0}, "lowest_empty_state_shares": {"O": 0.1, "Si": 0.0, "Hf": 0.01, "Pa": 0.89}, "threshold_shift_V": -0.532, "largest_force_left_eV_per_angstrom": 0.088, "dopants": {"Pa": {"effective_coordination_number": 4.54, "oxygen_bond_angstrom": 2.123, "share_of_its_oxygens_on_Si": 0.06, "share_of_its_oxygens_on_Hf": 0.94}}, "Si_O_Si_bridges": 45, "oxygens_on_one_Si": 6, "O_O_bonds": 0}, "structure_from_the_learned_potentials": {"cell_angstrom": [10.5, 10.5, 28.0], "elements": "O O O Si O O Si Si O O O O O O Si O O Si Si O O O Si O O Si Si Si Si O O O Si Si O O O O O O O O O Si O Si O O O O O O Si Si Si O Si O Si O Si O O Si O Si Si O O O O O O O Hf Hf O O O Hf O O O Hf O Hf Hf O O O O Hf O Hf O O Hf O Hf O Hf O O Hf O Hf O O O O O O Hf O O O O Hf Hf Hf O O O O O Hf O Hf O O O Hf Hf Hf O O Hf O Hf O O O O O O O O Pa Pa O O Pa Pa O O O O O", "tags": "01010100010011000111100111110000001010000111001100110011100000001111001121211112211112222111111121111222212212222111221122211112121121122122112111111111111111", "positions_angstrom": [[1.491, 1.993, 8.669], [2.134, 4.295, 9.978], [9.067, 2.102, 5.164], [4.634, 9.093, 11.67], [9.126, 8.83, 7.321], [1.671, 6.231, 12.025], [10.117, 4.784, 8.045], [3.852, 3.66, 6.332], [1.049, 8.034, 7.388], [4.5, 8.668, 10.127], [8.272, 7.332, 5.321], [5.706, 0.946, 7.89], [7.198, 2.216, 9.525], [0.274, 10.194, 8.911], [5.2, 6.271, 6.947], [8.322, 10.027, 5.126], [3.523, 3.583, 7.893], [0.681, 1.037, 9.702], [4.46, 3.838, 12.288], [3.267, 2.598, 12.415], [8.759, 9.312, 11.449], [2.605, 4.09, 5.42], [10.39, 8.672, 8.324], [1.677, 0.842, 11.003], [9.444, 6.812, 11.985], [7.14, 2.496, 11.117], [7.377, 10.039, 11.26], [9.828, 3.504, 10.862], [1.323, 4.971, 5.795], [8.034, 4.657, 5.517], [4.728, 7.453, 5.941], [4.507, 6.543, 8.394], [7.152, 0.854, 8.642], [3.943, 8.838, 6.237], [2.567, 6.962, 9.796], [4.949, 4.838, 6.243], [9.976, 4.581, 9.628], [9.481, 3.463, 7.341], [6.614, 1.457, 5.445], [8.233, 0.871, 7.423], [0.058, 4.29, 5.055], [7.183, 10.102, 9.634], [7.271, 2.952, 14.975], [3.73, 7.798, 9.029], [1.112, 4.947, 7.423], [1.286, 8.006, 5.775], [9.984, 1.962, 10.296], [3.708, 2.111, 9.982], [4.82, 10.1, 5.81], [6.773, 6.34, 7.208], [8.305, 3.557, 11.453], [10.171, 7.876, 9.711], [9.26, 3.594, 5.724], [5.319, 1.043, 6.3], [2.679, 3.032, 9.106], [3.932, 8.048, 12.635], [3.185, 1.339, 11.302], [9.29, 6.03, 7.406], [9.034, 8.709, 5.697], [0.013, 8.662, 5.047], [8.076, 6.075, 6.324], [2.578, 8.879, 5.387], [1.52, 6.485, 5.298], [8.101, 0.973, 5.8], [6.217, 9.184, 11.976], [2.532, 5.662, 10.789], [9.929, 8.203, 11.316], [0.601, 8.984, 12.144], [3.565, 8.89, 7.816], [4.25, 2.17, 5.904], [4.064, 0.125, 11.842], [7.328, 1.057, 11.861], [6.872, 5.121, 22.246], [8.876, 2.271, 17.154], [4.16, 5.358, 22.346], [2.658, 7.006, 13.797], [8.784, 7.404, 17.787], [9.034, 9.276, 14.398], [3.688, 7.223, 17.976], [4.276, 1.455, 22.386], [8.184, 0.006, 22.388], [6.147, 10.417, 18.858], [7.076, 3.652, 18.958], [5.013, 8.714, 18.63], [0.968, 9.716, 18.912], [6.941, 7.048, 21.56], [1.378, 3.314, 20.777], [5.238, 7.071, 22.779], [10.458, 3.238, 22.366], [4.204, 7.019, 15.159], [5.352, 0.24, 14.714], [0.873, 5.227, 17.867], [0.289, 3.912, 12.085], [10.331, 5.728, 13.352], [8.206, 1.179, 19.919], [8.353, 10.27, 17.276], [9.534, 8.828, 22.181], [1.323, 6.872, 19.076], [4.417, 9.182, 15.456], [0.696, 7.345, 14.169], [7.192, 1.589, 18.122], [8.0, 7.806, 22.953], [8.287, 5.931, 20.415], [9.15, 4.858, 21.94], [5.667, 1.705, 20.953], [1.872, 8.276, 17.649], [2.69, 1.865, 21.304], [4.87, 5.145, 20.531], [1.424, 3.799, 16.456], [2.306, 4.771, 21.783], [2.955, 10.247, 22.545], [8.459, 8.762, 20.471], [6.362, 3.627, 20.798], [2.521, 8.997, 14.637], [3.436, 9.292, 20.121], [2.144, 3.859, 18.934], [10.233, 6.518, 22.426], [4.149, 8.685, 22.016], [0.597, 9.47, 14.09], [2.988, 2.9, 17.299], [4.607, 3.405, 22.86], [5.468, 10.266, 22.506], [7.995, 3.045, 21.844], [6.106, 6.837, 18.62], [1.958, 4.959, 14.1], [7.771, 5.753, 18.478], [1.626, 1.369, 17.573], [9.361, 1.55, 21.723], [1.338, 6.658, 16.614], [0.182, 0.1, 22.333], [3.199, 2.136, 15.36], [5.008, 6.178, 16.823], [6.804, 10.365, 20.88], [8.535, 4.301, 15.786], [5.425, 2.002, 17.168], [2.853, 7.098, 22.242], [1.663, 10.469, 20.812], [4.211, 4.393, 16.782], [1.27, 6.576, 21.034], [5.775, 8.519, 20.613], [0.331, 1.565, 20.173], [0.061, 4.859, 20.308], [0.812, 8.544, 21.149], [3.57, 9.588, 17.206], [0.293, 9.277, 16.379], [9.438, 4.86, 17.552], [9.95, 3.866, 14.456], [10.274, 0.624, 17.771], [8.587, 8.328, 16.067], [3.959, 5.149, 11.483], [8.891, 6.153, 14.892], [5.348, 2.343, 15.018], [1.412, 2.988, 14.208], [6.924, 5.362, 16.6], [4.799, 4.134, 13.817], [0.743, 1.038, 14.241], [5.739, 3.127, 11.611], [5.943, 8.401, 16.587]]}, "structure_after_r2SCAN": {"cell_angstrom": [10.5, 10.5, 28.0], "elements": "O O O Si O O Si Si O O O O O O Si O O Si Si O O O Si O O Si Si Si Si O O O Si Si O O O O O O O O O Si O Si O O O O O O Si Si Si O Si O Si O Si O O Si O Si Si O O O O O O O Hf Hf O O O Hf O O O Hf O Hf Hf O O O O Hf O Hf O O Hf O Hf O Hf O O Hf O Hf O O O O O O Hf O O O O Hf Hf Hf O O O O O Hf O Hf O O O Hf Hf Hf O O Hf O Hf O O O O O O O O Pa Pa O O Pa Pa O O O O O", "tags": "01010100010011000111100111110000001010000111001100110011100000001111001121211112211112222111111121111222212212222111221122211112121121122122112111111111111111", "positions_angstrom": [[1.491, 1.993, 8.669], [2.192, 4.229, 9.998], [9.067, 2.102, 5.164], [4.639, 9.026, 11.703], [9.126, 8.83, 7.321], [1.649, 6.126, 11.993], [10.117, 4.784, 8.045], [3.852, 3.66, 6.332], [1.049, 8.034, 7.388], [4.481, 8.641, 10.149], [8.272, 7.332, 5.321], [5.706, 0.946, 7.89], [7.211, 2.218, 9.507], [0.281, 10.186, 8.885], [5.2, 6.271, 6.947], [8.322, 10.027, 5.126], [3.523, 3.583, 7.893], [0.678, 1.02, 9.681], [4.479, 3.733, 12.32], [3.269, 2.511, 12.378], [8.755, 9.228, 11.46], [2.605, 4.09, 5.42], [10.39, 8.672, 8.324], [1.67, 0.786, 10.979], [9.454, 6.686, 11.976], [7.143, 2.463, 11.099], [7.392, 9.99, 11.248], [9.82, 3.456, 10.833], [1.323, 4.971, 5.795], [8.034, 4.657, 5.517], [4.728, 7.453, 5.941], [4.507, 6.543, 8.394], [7.152, 0.854, 8.642], [3.943, 8.838, 6.237], [2.596, 6.909, 9.817], [4.949, 4.838, 6.243], [9.994, 4.557, 9.629], [9.481, 3.463, 7.341], [6.614, 1.457, 5.445], [8.233, 0.871, 7.423], [0.058, 4.29, 5.055], [7.201, 10.093, 9.625], [7.308, 2.474, 15.0], [3.725, 7.788, 9.032], [1.112, 4.947, 7.423], [1.286, 8.006, 5.775], [9.962, 1.919, 10.264], [3.725, 2.008, 9.937], [4.82, 10.1, 5.81], [6.773, 6.34, 7.208], [8.302, 3.531, 11.443], [10.183, 7.861, 9.712], [9.26, 3.594, 5.724], [5.319, 1.043, 6.3], [2.711, 2.982, 9.099], [3.978, 7.967, 12.689], [3.19, 1.259, 11.263], [9.29, 6.03, 7.406], [9.034, 8.709, 5.697], [0.013, 8.662, 5.047], [8.076, 6.075, 6.324], [2.578, 8.879, 5.387], [1.52, 6.485, 5.298], [8.101, 0.973, 5.8], [6.226, 9.144, 11.968], [2.571, 5.597, 10.793], [9.918, 8.101, 11.333], [0.583, 8.845, 12.209], [3.565, 8.89, 7.816], [4.25, 2.17, 5.904], [4.046, 0.055, 11.855], [7.347, 1.02, 11.833], [6.834, 4.587, 22.227], [8.934, 1.826, 17.221], [4.122, 4.824, 22.326], [2.63, 6.796, 13.732], [8.676, 6.912, 17.726], [9.0, 8.927, 14.449], [3.671, 6.732, 17.871], [4.239, 0.921, 22.366], [8.146, -0.528, 22.368], [6.109, 9.902, 18.833], [7.048, 3.151, 18.948], [4.991, 8.202, 18.617], [0.976, 9.239, 18.887], [6.904, 6.514, 21.54], [1.34, 2.78, 20.757], [5.2, 6.537, 22.759], [10.42, 2.704, 22.346], [4.156, 6.661, 15.087], [5.297, -0.083, 14.719], [0.83, 4.779, 17.86], [0.286, 3.788, 12.067], [10.281, 5.523, 13.345], [8.154, 0.675, 19.913], [8.374, 9.852, 17.314], [9.496, 8.294, 22.162], [1.373, 6.37, 19.068], [4.422, 8.81, 15.43], [0.666, 7.101, 14.184], [7.203, 1.059, 18.103], [7.963, 7.272, 22.933], [8.249, 5.397, 20.395], [9.112, 4.324, 21.92], [5.629, 1.171, 20.933], [1.862, 7.805, 17.644], [2.653, 1.33, 21.284], [4.832, 4.611, 20.512], [1.45, 3.403, 16.432], [2.268, 4.236, 21.763], [2.917, 9.713, 22.526], [8.421, 8.228, 20.451], [6.324, 3.092, 20.778], [2.497, 8.721, 14.66], [3.403, 8.746, 20.095], [2.124, 3.388, 18.927], [10.195, 5.984, 22.406], [4.112, 8.151, 21.996], [0.568, 9.244, 14.174], [2.992, 2.474, 17.32], [4.569, 2.871, 22.841], [5.43, 9.732, 22.486], [7.957, 2.511, 21.825], [6.055, 6.335, 18.549], [1.895, 4.738, 14.062], [7.702, 5.227, 18.46], [1.704, 0.925, 17.549], [9.324, 1.016, 21.703], [1.183, 6.243, 16.617], [0.144, -0.434, 22.313], [3.226, 1.844, 15.312], [5.003, 5.747, 16.7], [6.766, 9.831, 20.86], [8.534, 3.884, 15.747], [5.436, 1.563, 17.162], [2.815, 6.564, 22.222], [1.626, 9.934, 20.793], [4.249, 3.94, 16.725], [1.232, 6.042, 21.014], [5.737, 7.985, 20.593], [0.293, 1.037, 20.128], [0.026, 4.335, 20.278], [0.774, 8.01, 21.129], [3.584, 9.105, 17.206], [0.276, 8.925, 16.394], [9.402, 4.409, 17.532], [9.984, 3.563, 14.439], [10.322, 0.202, 17.755], [8.525, 7.891, 16.051], [3.953, 5.096, 11.61], [8.824, 5.782, 14.856], [5.34, 2.026, 15.055], [1.438, 2.75, 14.197], [6.9, 4.863, 16.544], [4.872, 3.865, 13.86], [0.732, 0.804, 14.317], [5.725, 3.084, 11.537], [5.979, 7.941, 16.492]]}, "run_times": ["melt and quench of 2 cells with the learned potential PET-MAD, 64 runs (158 atoms): 2,570 to 5,644 s each on 4 vCPUs (AMD EPYC, Intel Xeon).", "r²SCAN relaxation, 128 runs (158 atoms): 248 to 4,506 s each on 16 vCPUs (AMD EPYC, Intel Xeon).", "HSE06 single point, 4 runs (158 atoms): 393 to 903 s each on 16 vCPUs (AMD EPYC, Intel Xeon)."]}